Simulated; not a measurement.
{"formula": "Hf2Al6Si", "space_group": "C2/m", "property": "orbital make-up of the electronic states", "method": {"name": "r²SCAN, with Löwdin's projections of the states", "program": "our DFT code", "known_error": "In our tests on 61 crystals, our DFT code and VASP agreed within 0.05 eV on a centre and 1 point on a share nine times in ten, but another choice of orbitals often changes a share by 10 to 60% of itself, and typically moves a centre by 0.1 eV, or by 0.3 for an early metal's d and 0.7 for a metal's p."}, "notes": ["Our DFT code projects the states on free atoms' orbitals, made orthogonal by Löwdin's method, and our own script averages over energy, so counts and shares are approximate.", "A shell's centre is the mean energy of the middle 80% of its filled states, over all its element's atoms, and its marks are the means around their 10% and 90% points. Its count includes its share of the bonds, so a formally empty shell has one too.", "Energies are from the Fermi level, and states are counted down to −17 eV. A shell may have gaps between its marks, so its centre is a mean and needn't be a level. Weight in a distant band can pull a mark far out, and the centre too.", "Densities of states are of both spins, and are converged to about 5%, except beside narrow peaks and in dips. Those at the Fermi level are averaged over about 0.1 eV, so beside a steep edge they take in its tail.", "The rest of the states lies in shells that aren't named, such as most elements' outer s, or in no orbital, as between the atoms. Most metals' empty p shells aren't projected on, so their neighbours' counts and shares take in part of that weight.", "These states are calculated without spin–orbit coupling, which would split Hf 5d."], "structure": {"cell": {"a": 13.148, "b": 3.91, "c": 6.354, "beta": 111.53}, "sites": [["Hf", "4i", 0.4477, 0, 0.7022], ["Al", "4i", 0.1058, 0, 0.6604], ["Al", "4i", 0.2241, 0, 0.3481], ["Al", "4i", 0.3243, 0, 0.997], ["Si", "2a", 0, 0, 0]], "relaxed_in": "r²SCAN", "starting_structure": "a calculated one from the Alexandria database"}, "values": {"filled_shells": {"Hf 5d": {"electrons_per_atom": 3.5, "centre_eV": -2.52, "lower_mark_eV": -6.3, "upper_mark_eV": -0.5}, "Al 3p": {"electrons_per_atom": 2.1, "centre_eV": -3.92, "lower_mark_eV": -8.5, "upper_mark_eV": -0.9}, "Si 3p": {"electrons_per_atom": 2.6, "centre_eV": -3.87, "lower_mark_eV": -7.1, "upper_mark_eV": -1.5}}, "states_at_the_fermi_level_per_eV_per_atom": 0.41, "mean_states_per_eV_per_atom_in_ranges_from_the_fermi_level": {"−1.5 to 0 eV": 0.45, "−0.3 to 0 eV": 0.35, "0 to 0.3 eV": 0.35, "0 to 1.5 eV": 0.4}, "shares_at_the_fermi_level_percent": {"Al 3p": 38, "Hf 5d": 37, "Si 3p": 4, "the rest": 21}, "states_at_the_fermi_level_per_eV_per_atom_of_its_element": {"Hf 5d": 0.69, "Al 3p": 0.23, "Si 3p": 0.14}}, "ground_state": {"method": "r²SCAN", "program": "our DFT code", "energy_above_hull_meV_per_atom": 99, "magnetic_order": "none"}, "notes_on_the_results": {"notes": ["Within 1.5 eV of the Fermi level the density of states, per eV and atom and averaged over about 0.1 eV, is highest (0.56) at −1.00 eV. Within 1.5 eV of the Fermi level it is lowest (0.26) at +0.30 eV."]}, "run_times": {"this_property": ["Our DFT code, r²SCAN single point with density of states (9 atoms, 600 k-points, 3,564-point k-mesh for the density of states): 23 s on 16 vCPUs (AMD EPYC)."]}}